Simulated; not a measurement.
{"title": "Y dissolved in MoP", "series": ["Guests in MoP, on the Mo site", "Y in conducting borides, oxides and phosphides, on a metal's site"], "method": "Plane-wave PAW DFT in our DFT code, in a neutral periodic cell of the ideal crystal, of fixed size, at 0 K, with no zero-point energy or spin–orbit coupling. The learned potential PET-OMat-S 1.0 proposed starting structures, and gives none of the values. r²SCAN relaxed them with quicker settings: a 2×2×2 k-mesh, a smearing of 0.2 eV, coarser grids, larger cores for a host's late metals, and plane waves that fade out around 390 eV. r²SCAN's energies are single points at those structures, on a 5×5×5 mesh (interpolated from a coarser one) with that cutoff at 450 eV and a search for lower electronic and magnetic states, and are extrapolated from a smearing of 0.1 eV to none. PBEsol, RPBE and optB86b-vdW gave single points on the coarse mesh, with spin only where r²SCAN has moments and with those structures stretched to each one's own lattice, and take r²SCAN's correction for the mesh.", "definitions": "A solution energy is that of putting one guest atom in the crystal, and is positive where that costs energy. The guest comes from hexagonal close-packed Y. A removed host atom goes to a reservoir at either of two limits. Each is where the host meets that pure element (body-centred cubic Mo; black P) or, if that comes first, where the other element's vacancies cost nothing. Each method has its own limits, which are named as in r²SCAN. These are outer bounds, which ignore antisites, the host's other compounds and any that the guest would form. A relaxation volume is by how much the defect would swell the crystal at a fixed shape (which the bulk modulus also assumes), from the cell's pressure. The strain energy is roughly what that swelling would take off the solution energy, and hasn't been taken off. A route's highest saddle includes the making of any vacancy, and so is its activation energy in equilibrium, along its easiest direction. Routes and sites that aren't listed aren't compared, and may be lower.", "known_errors": "These solution energies haven't been checked against measurements. In compounds, activation energies were on average 51% off the measured ones, and 9 of 10 were too high. That misses our mark for the values. In tests, a final mesh 1.6 times as dense moved 9 solution energies by 0.03 eV on average (0.9% of their size, and 0.06 eV at most). Cells of twice the size moved 15 solution energies by 0.05 eV on average (1.4% of their size, and 0.19 eV at most). VASP in our DFT code's place moved 9 solution energies by 0.01 eV on average (0.3% of their size, and 0.03 eV at most).", "doubts": ["Some of these results are doubtful; see the notes after them."], "host": {"name": "MoP", "structure": "WC type", "space_group": "P-6m2 (187)", "r²SCAN lattice constants, Å": [3.236, 3.236, 3.181], "r²SCAN bulk modulus, GPa": 233, "supercell": "128 sites, at least 12.73 Å from their images", "formation energy, eV per atom": {"r²SCAN": -0.71, "PBEsol": -0.76, "RPBE": -0.63, "optB86b-vdW": -0.69}, "r²SCAN mean Bader charges, e": {"Mo": 0.81, "P": -0.81}, "r²SCAN chemical potentials, in eV from the pure elements'": {"Mo-rich": {"Mo": 0.0, "P": -1.41}, "P-rich": {"Mo": -1.41, "P": 0.0}}}, "sites": {"on the Mo site": {"solution energy, eV": {"against pure Mo": {"r²SCAN": 0.45, "PBEsol": 0.59, "RPBE": 0.52, "optB86b-vdW": 0.35}, "Mo-rich": {"r²SCAN": 0.45, "PBEsol": 0.59, "RPBE": 0.52, "optB86b-vdW": 0.35}, "P-rich": {"r²SCAN": -0.96, "PBEsol": -0.93, "RPBE": -0.73, "optB86b-vdW": -1.02}}, "agreement": "r²SCAN, PBEsol, RPBE and optB86b-vdW put its value against pure Mo from 0.35 to 0.59 eV, a spread of 53% of r²SCAN's value.", "in r²SCAN": {"guest's nearest atoms' distances, Å": {"P": [2.6, 2.6, 2.6, 2.6, 2.6, 2.6], "Mo": [3.2, 3.2, 3.27, 3.27, 3.27, 3.27, 3.28, 3.28]}, "guest's Bader charge, e": 1.55, "guest's Bader volume, Å³": 12.5, "guest's moment, μB": 0.0, "relaxation volume, Å³": 12.8, "those distances in the perfect crystal, Å": {"P": [2.45, 2.45, 2.45, 2.45, 2.45, 2.45], "Mo": [3.18, 3.18]}, "guest's distance from the site, Å": 0.0, "largest move of a host atom, Å": 0.15, "strain energy of the fixed cell, eV": 0.06, "atoms around the guest (x y z from it, Å)": "P 1.71 -0.99 -1.69; P 1.71 -0.99 1.69; P 0.00 1.98 -1.69; P 0.00 1.98 1.69; P -1.71 -0.99 1.69; P -1.71 -0.99 -1.69; Mo 0.00 0.00 -3.20; Mo 0.00 0.00 3.20; Mo -1.64 -2.83 0.00; Mo 1.63 2.84 0.00; Mo -3.27 0.00 0.00; Mo -1.63 2.84 0.00; Mo 1.64 -2.83 0.00; Mo 3.28 0.00 0.00"}}}, "compared": {"Mo-rich": {"each route's highest saddle over the guest on its lowest site, eV": {"by Mo vacancies": {"r²SCAN": 6.1, "PBEsol": 6.33, "RPBE": 5.65, "optB86b-vdW": 5.99}}}, "P-rich": {"each route's highest saddle over the guest on its lowest site, eV": {"by Mo vacancies": {"r²SCAN": 4.69, "PBEsol": 4.81, "RPBE": 4.4, "optB86b-vdW": 4.62}}}}, "notes_on_the_results": {"doubts": ["The route by Mo vacancies has doubts, which its own record lists."]}, "run_times": ["r²SCAN relaxation of the perfect supercell, in our DFT code (128 atoms): 72 s on 16 vCPUs (AMD EPYC).", "r²SCAN single points at the full cutoff, on the fine mesh with a search for lower electronic states, and on the coarse mesh, in our DFT code (128 atoms): 1,116 s on 16 vCPUs (Intel Xeon).", "single points in PBEsol, RPBE, optB86b-vdW, in our DFT code (128 atoms): 131 s on 8 vCPUs (AMD EPYC).", "relaxations of a reference crystal or molecule in each functional, in our DFT code, 8 runs (1 to 8 atoms): 5 to 62 s each on 8 vCPUs (AMD EPYC).", "a search for single sites' forms with the learned potential PET-OMat-S 1.0, which only proposes structures (128 atoms): 62 s on 4 vCPUs (AMD EPYC).", "r²SCAN relaxations of one site, in our DFT code (128 atoms): 83 s on 8 vCPUs (AMD EPYC 9755).", "r²SCAN single points at the full cutoff, on the fine mesh with a search for lower electronic states, and on the coarse mesh, in our DFT code (128 atoms): 33 s on one H100.", "single points in PBEsol, RPBE, optB86b-vdW, in our DFT code (128 atoms): 10 s on one H100."]}